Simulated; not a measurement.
{"formula": "Ti5Si3", "space_group": "P6_3/mcm", "property": "relaxed structure and ground state", "method": {"name": "optB86b-vdW", "program": "VASP 6.6.1", "in_general": "The crystal is relaxed with density functional theory in VASP, a plane-wave PAW code, using optB86b-vdW, a nonlocal van der Waals functional, with spin. DFT starts from a learned potential's guess (PET-MAD or PET-OMat) where that lies near the starting structure, and from the starting structure too where the guess goes far. A few collinear magnetic orders are tried wherever a moment survives, and the relaxation keeps the starting symmetry unless such an order lowers it. All this is at 0 K, for perfectly ordered crystals, without zero-point energy, spin–orbit coupling or a Hubbard U. VASP gives the energies, forces and stresses, and our own optimiser moves the atoms and the cell, with the stress corrected for the finite cutoff."}, "values": {"volume_Å3_per_atom": 15.27, "density_g_per_cm3": 4.4, "formation_energy_eV_per_atom": -0.772, "band_gap_eV": 0.0, "magnetic_order": "none"}, "structure": {"cell": {"a": 7.441, "c": 5.097}, "sites": [["Ti", "4d", "1/3", "2/3", 0], ["Ti", "6g", 0.2494, 0, 0.25], ["Si", "6g", 0.6081, 0, 0.25]], "relaxed_in": "optB86b-vdW", "starting_structure": "a measured one from the Crystallography Open Database", "before_relaxation": {"space_group": "P6_3/mcm", "cell": {"a": 7.465, "c": 5.162}, "sites": [["Ti", "4d", "1/3", "2/3", 0], ["Ti", "6g", 0.23, 0, 0.25], ["Si", "6g", 0.6, 0, 0.25]]}}, "measured": ["Measured at an unlisted temperature: a = 7.465 Å and c = 5.162 Å (Journal of Metals 3, 772, 1951; COD 1541130). The relaxed volume is 1.9% smaller. In the measured cell, the relaxed fractional coordinates put every atom within 0.15 Å of its measured place."], "notes_on_the_results": {"notes": ["Relaxed Ti₅Si₃: space group P6_3/mcm, 16 atoms in the primitive cell, 15.27 Å³ per atom, 4.40 g/cm³", "Neighbours: Ti1 has 8 Ti (2 at 2.55 and 6 at 3.12 Å) and 6 Si at 2.62 Å. Ti2 has 5 Si (2 at 2.56, 1 at 2.67 and 2 at 2.76 Å) and 10 Ti (4 at 3.12, 4 at 3.15 and 2 at 3.21 Å). Si has 9 Ti at 2.56 to 2.76 Å. The shortest Si–Si distance is 3.01 Å.", "Formation energy: −0.772 eV per atom, from ω-Ti (space group P6/mmm; optB86b-vdW puts this form 11 meV per atom lower than hcp Ti) and Si (space group Fd-3m).", "Magnetism: no moments. No lower state came from starting with parallel spins.", "Band gap (optB86b-vdW): none, so it is a metal. The density of states at the Fermi level, averaged over about 0.1 eV, is 0.54 per eV per atom."]}, "run_times": {"this_calculation": ["VASP, optB86b-vdW single point, 4 runs (16 atoms): from 56 s (150 k-points, light settings) to 2.6 min (216 k-points) on 32 vCPUs, summing to 6.1 min.", "The learned potential PET-OMat, finite-difference Hessian to precondition DFT's relaxation, 2 runs (16 atoms): 8 to 9 s each on 4 vCPUs (AMD EPYC).", "VASP, optB86b-vdW relaxation, 2 runs (16 atoms): 3.8 min (96 k-points, 4 steps) and 7.6 min (216 k-points, 3 steps) on 32 vCPUs.", "VASP, optB86b-vdW single point with band energies (16 atoms, 216 k-points, bands at 72 k-points): 3.1 min on 32 vCPUs (AMD EPYC).", "Together these used 11 vCPU-hours."]}}